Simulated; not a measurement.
{"formula": "AgIn4AlSe8", "space_group": "P-42m", "property": "spin–orbit splittings at the band edges", "method": {"name": "r²SCAN with spin–orbit coupling", "program": "dft", "known_error": "In our tests on 11 semiconductors with no atom heavier than tellurium, r²SCAN's split-off energies were typically 5% under the measured ones (in Carrier and Wei, arXiv:cond-mat/0403409), while its gaps are usually too narrow, and its spin splittings have had only one test against measurement (Sakano et al., arXiv:1205.3005)."}, "notes": ["The bands, and so the gap, were made self-consistent with spin–orbit coupling, with no atom moved.", "The remaining notes are on the crystal's structure and ground state.", "r²SCAN+rVV10 puts Cu's and Ag's filled d levels too high, so such a compound's gap is typically 0.6 to 1.1 eV too narrow, and can close."], "values": {"r²SCAN_gap_without_the_coupling_eV": 0.83, "r²SCAN_gap_with_the_coupling_eV": 0.83, "valence_top_at": "A", "conduction_bottom_at": "Γ", "valence_spin_splitting_meV": 0, "valence_spin_splitting_coefficient_α_eV_Å": "under 0.05", "conduction_spin_splitting_meV": 0, "conduction_spin_splitting_coefficient_α_eV_Å": 0.06}, "structure": {"cell": {"a": 5.8, "c": 11.512}, "sites": [["Ag", "1a", 0, 0, 0], ["In", "4m", 0, 0.5, 0.2527], ["Al", "1b", 0.5, 0.5, 0.5], ["Se", "4n", 0.2423, 0.2423, 0.3992], ["Se", "4n", 0.2727, 0.2727, 0.8792]], "relaxed_in": "r²SCAN+rVV10", "starting_structure": "a calculated one, made by putting other elements into a structure from the Materials Project or the Crystallography Open Database and relaxing it with the learned potential PET-OMat"}, "ground_state": {"method": "r²SCAN+rVV10", "program": "dft", "energy_above_hull_meV_per_atom": 12, "magnetic_order": "none"}, "notes_on_the_results": {"notes": ["Without the coupling, neither edge is a threefold level that lies clear of the other bands, so no split-off energy is given.", "Spins at the valence edge: the band's two branches lie within 1 meV of each other. Near A they have no splitting that is linear in k, or one with a coefficient under 0.05 eV Å. The fit gives about 0.011, which is too small to be resolved here.", "Spins at the conduction edge: the band's two branches lie within 1 meV of each other. Near Γ they part by 2αk, with a linear coefficient α of 0.06 eV Å across [0 0 1] and next to nothing along it. The spins turn the opposite way to k as k goes round the point, in Dresselhaus's pattern. Their component along any one axis makes up at most 50% of their squared length, with each direction of k weighted by its splitting squared. Rashba's pattern makes up 0% of the spins' squared length, with the same weights."]}, "run_times": {"this_property": ["r²SCAN single point, 2 runs (14 atoms): 12 s (32 k-points) and 23 s (100 k-points) on 4 vCPUs (AMD EPYC).", "r²SCAN single point with band energies (14 atoms, 64 k-points, bands at 59 k-points): 19 s on 16 vCPUs (AMD EPYC).", "r²SCAN single point with band energies (14 atoms, 64 k-points, bands at 14 k-points): 21 s on 4 vCPUs (AMD EPYC).", "r²SCAN+SOC single point with band energies (14 atoms, 75 k-points, with a search for the band edges over many further k-points): 67 s on 16 vCPUs (AMD EPYC).", "Together these used 27 vCPU-minutes."]}}